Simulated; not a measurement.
{"formula": "YBiO3", "space_group": "Pnma", "property": "refractive index and optical absorption", "method": {"name": "r²SCAN by independent particles, moved to HSE06's gap, without excitons, local fields, phonons or spin–orbit coupling", "program": "dft", "known_error": "In our tests on 54 crystals with direct gaps over 1.2 eV, it missed the refractive index measured below the gap by 3% on average, while Abbe numbers were about a quarter too high, and absorption near the edge was often only half the measured."}, "notes": ["If p, d or f levels of Bi form a band edge, spin–orbit coupling mixes them, which can brighten a weak or forbidden transition, though not one that parity forbids.", "The onsets share the error of HSE06's gap. In our tests on 56 compounds of Tl, Pb or Bi, HSE06 without spin–orbit coupling missed the measured gap by 0.5 eV on average, and was usually too wide.", "The remaining notes are on the crystal's structure and ground state.", "With spin–orbit coupling a gap in r²SCAN is usually too narrow, so it needn't be nearer the real one than the gap without."], "caution": "Some of these results are doubtful; see the notes after them.", "values": {"refractive_index_at_long_wavelengths": 2.23, "electronic_permittivity": 4.97, "refractive_index_at_589_nm": 2.31, "refractive_index_at_589_nm_by_polarisation": {"along a": 2.27, "along b": 2.3, "along c": 2.34}, "birefringence_at_long_wavelengths": 0.07, "birefringence_at_589_nm": 0.076, "abbe_number": 22, "onset_of_direct_absorption_at_1_per_μm_eV": 4.36, "onset_above_band_gap_eV": 0.42, "onset_of_direct_absorption_at_10_per_μm_eV": 4.53, "direct_absorption_at_589_nm_per_μm": 0, "efficiency_of_an_ideal_solar_cell_0.5_μm_thick_by_direct_absorption_percent": 0.0}, "structure": {"cell": {"a": 6.233, "b": 8.395, "c": 5.755}, "sites": [["Y", "4a", 0, 0, 0], ["Bi", "4c", 0.0302, 0.25, 0.4875], ["O", "4c", 0.4486, 0.25, 0.6484], ["O", "8d", 0.1798, 0.567, 0.6638]], "relaxed_in": "r²SCAN", "starting_structure": "a calculated one from the Alexandria database"}, "ground_state": {"method": "r²SCAN", "program": "dft", "energy_above_hull_meV_per_atom": 53, "magnetic_order": "none"}, "notes_on_the_results": {"notes": ["Every transition is moved up by 0.60 eV, which makes the least direct gap 3.94 eV, as in HSE06. That is also its band gap.", "The transition across r²SCAN's least direct gap, at Γ, is forbidden or nearly so: its Kane energy 2|p|²/m is under 0.01 eV. The first transition at that point whose mean Kane energy is 1 eV or more lies 0.51 eV higher.", "Direct absorption that is under 1 per μm, but can still matter in a thick piece, begins at the least direct gap of 3.94 eV.", "The polarisations' onsets lie close together: their spread, from where one reaches 1 per μm to where all do, is 0.07 eV.", "Up to 11 eV, the mean ε₂, smoothed, has a peak of 7.6 at 7.5 eV.", "Spin–orbit coupling, which is left out, narrows the least direct gap by 0.38 eV, and may move the onsets by as much.", "The remaining notes are on the crystal's structure and ground state.", "Without spin–orbit coupling, a wide gap in r²SCAN of an oxide of Bi is typically within about 10% of the measured edge of absorption."]}, "run_times": {"this_property": ["HSE06 single point with band energies (20 atoms, 24 k-points, bands at 5 k-points): 32 s on 16 vCPUs (AMD EPYC).", "r²SCAN single point with independent-particle optics, 2 runs (20 atoms, 72 k-points): 23 s (1 k-point for the optics, 53 empty bands) and 9.5 min (84 empty bands) on 4 vCPUs (AMD EPYC).", "Together these used 48 vCPU-minutes."]}}